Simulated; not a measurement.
{"property": "adsorption energy", "adsorbate": "Hhfac", "adsorbate_name": "hexafluoroacetylacetone (enol)", "adsorbate_formula": "C5H2F6O2", "surface": "bare Pd(111)", "series": ["Adsorption of Hhfac on the close-packed faces of bare metals, changing the metal"], "definition": "The energy of the slab with one adsorbate, less those of the relaxed clean slab and the free adsorbate, so that a negative one means binding. It has no zero-point, thermal or spin–orbit term.", "method": "Plane-wave PAW DFT, with a dipole correction and Gaussian smearing of 0.2 eV, extrapolated to none. r²SCAN+rVV10 relaxed the slabs at a cutoff of 570 eV with a shifted 2×2 mesh, and their energies are single points with a shifted 3×3 mesh. rev-vdW-DF2 and vdW-DF2 each relaxed the lowest structure and its references again, with no search of its own (so a looser form may be lower in it) and with the slab scaled to its own lattice, at 510 eV (570 for vdW-DF2). The free adsorbate is in a box, at Γ with 0.01 eV of smearing, relaxed from a conformer that the learned potential OrbMol chose. The DFT code's cutoffs are the middle of a smooth edge, and its single points have its search for lower electronic states. The slab's runs have no spin, though r²SCAN+rVV10 would lower the clean one's free energy at this smearing by 0.43 eV by making it magnetic, which is probably an artefact.", "slab": "The slab was cut from the bulk crystal, with 4 atomic layers. The lowest 2 are held at the bulk's places. Its cell has 64 Pd, and one adsorbate on one side, which is 0.95 per nm².", "search": "The learned potential PET-MAD with D3 and another learned potential proposed poses from 240 starts and 48 further moves. DFT took a few steps in 10 trials, and went on to relax 3. The search was for the whole molecule, and didn't look for its reactions, whose products may lie much lower. Starts were put in contact, so a barrier may lie between the gas and a structure here.", "known_errors": "Against 16 measured energies of NH₃ and small organic molecules on Cu, Ag, Au and Pt, r²SCAN+rVV10 failed our check. It missed them by 0.22 eV on average (31% of their mean), always binding too strongly, and changes between like cases by 0.22 eV (42%). The other methods' errors in the energies were 11% in rev-vdW-DF2, 34% in vdW-DF2 and 55% in RPBE (4 cases). None of those adsorbates had F. Against the RPA on its own structures, on Cu, Ru, Mo and TiN, r²SCAN+rVV10 bound molecules more strongly by 0.42 eV on average (44%, in 38 cases), and atoms and radicals by 0.45 eV (12%, in 17). rev-vdW-DF2 did so by 21% and 13%. In 70 random cases, two searches that were at least as thorough as this one differed by over 0.05 eV in five (by up to 1.2 eV, or about 50%), and in a sixth only one of them found a minimum with the molecule whole. So a lower structure is missed in a few per cent or more. In 25 cases, 1.3 to 2 times the area moved the energy by 0.02 eV on average (1%), and 0.19 at most. On ten metallic faces two more held layers moved CO's and O's energies by 0.06 eV on average (2%), and by 0.13 at most.", "adsorption_energy_eV": {"r²SCAN+rVV10": -1.84, "rev-vdW-DF2": -1.25, "vdW-DF2": -0.43}, "agreement": "The 3 functionals agree on the sign. They span 1.41 eV, or 77% of r²SCAN+rVV10's value.", "log10_of_the_desorption_rate_per_s": {"about": "Only an estimate, which takes the binding energy for the barrier. Its prefactor of 1e16 per second is assumed, and could be off by two or three powers of ten. Each 0.1 eV of error in the energy is about another, and r²SCAN+rVV10 mostly binds too strongly, so the true rate is probably higher, and may lie outside the range. A reaction may come first.", "150 °C": {"r²SCAN+rVV10": -6, "range_over_the_functionals": [-6, 11]}, "300 °C": {"r²SCAN+rVV10": 0, "range_over_the_functionals": [0, 12]}}, "in_r²SCAN+rVV10": {"geometry": {"about": "A bond here is a distance within 0.4 Å of the sum of two covalent radii, or 0.3 Å with H.", "binding": "3 of its C are each bonded to 1 Pd of the surface; 1 of its O is bonded to 1 Pd of the surface.", "bonds_to_the_surface": {"adsorbate C (which had bonds to 2 C and 1 O) to surface Pd": {"ang": [2.12, 2.16], "bond_index_ICOBI": [0.44, 0.38]}, "adsorbate C (which had bonds to 2 C and 1 H) to surface Pd": {"ang": [2.23], "bond_index_ICOBI": [0.28]}, "adsorbate O (which had bonds to 1 C) to surface Pd": {"ang": [2.15], "bond_index_ICOBI": [0.24]}}, "height_of_its_lowest_O_over_the_outermost_Pd_ang": 2.01, "its_most_changed_bonds_free_and_adsorbed_ang": {"C–O": [[1.233, 1.326], [1.307, 1.352]], "C–C": [[1.363, 1.426], [1.428, 1.466], [1.541, 1.533], [1.518, 1.521]], "C–F": [[1.324, 1.339], [1.337, 1.344], [1.338, 1.342], [1.338, 1.34]]}, "largest_move_in_the_slab_but_for_H_ang": {"Pd": 0.18}, "shortest_distance_to_its_periodic_images_ang": 4.12}, "parts_of_the_energy_eV": {"straining_the_slab": 0.13, "straining_the_adsorbate": 1.4, "between_its_periodic_images_without_the_slab": -0.01, "joining_the_two_in_those_shapes": -3.36}, "rVV10's_term_within_the_whole_eV": -0.85, "bader_charges_e": {"net_on_the_adsorbate's_atoms": -0.52, "at_its_closest_bonds_before_and_after": {"adsorbate C (which had bonds to 2 C and 1 O)": [1.0, 0.7], "adsorbate C (which had bonds to 2 C and 1 H)": [0.01, -0.08], "adsorbate O (which had bonds to 1 C)": [-1.15, -1.1], "surface Pd": [-0.03, 0.07]}}, "dipole_of_the_free_adsorbate_debye": 0.79, "work_function_clean_and_covered_eV": [5.33, 5.44], "d_band_centre_of_the_clean_site_from_the_fermi_level_eV": {"Pd": -1.82}, "other_relaxed_structures": [{"binding": "3 of its C are each bonded to 1 Pd of the surface; 2 of its O are each bonded to 1 Pd of the surface.", "closest_bonds": ["adsorbate C (which had bonds to 2 C and 1 O) to surface Pd, 2.10 Å", "adsorbate C (which had bonds to 2 C and 1 H) to surface Pd, 2.18 Å"], "energy_from_the_same_zero_eV": -1.76}], "structure": {"about": "In Å, from the slab's nearest atom, with z along the outward normal.", "cell_ang": [[11.004, 0.0, 0.0], [-5.502, 9.529, 0.0], [0.0, 0.0, 28.0]], "adsorbate": ["O 1.28 -1.62 1.92", "C 0.25 -0.79 1.95", "C -1.10 -1.36 2.01", "C -1.29 -2.76 2.19", "O -0.27 -3.62 2.44", "C -2.54 -3.23 2.91", "F -3.61 -2.47 2.64", "F -2.33 -3.16 4.23", "F -2.85 -4.51 2.62", "C 0.49 0.41 2.89", "F 0.54 -0.03 4.16", "F 1.64 1.03 2.63", "F -0.51 1.31 2.82", "H -1.92 -0.70 2.27", "H 0.56 -3.09 2.32"], "nearest_atoms_of_the_slab": ["Pd 0.00 0.00 0.00", "Pd 1.42 -2.36 -0.09", "Pd -1.46 -2.39 0.07", "Pd -2.81 0.05 -0.11", "Pd -2.80 -4.78 -0.12", "Pd -0.02 -4.77 -0.07", "Pd -4.19 -2.36 -0.12", "Pd 2.77 0.04 -0.12", "Pd 1.35 2.40 -0.12", "Pd -1.39 2.40 -0.10", "Pd 4.13 -2.36 -0.12", "Pd 2.74 -4.76 -0.10", "Pd -5.53 -4.75 -0.11"]}}, "as_the_other_functionals_relaxed_it": {"rev-vdW-DF2": {"lattice_longer_by_percent": 0.6, "bond_from_its_C_to_Pd_ang": 2.15}, "vdW-DF2": {"lattice_longer_by_percent": 5.1, "binding": "1 of its C is bonded to 1 Pd of the surface; 1 of its O is bonded to 1 Pd of the surface.", "bond_from_its_C_to_Pd_ang": 2.36}}, "orbital_levels_from_the_vacuum_eV": {"about": "An empty level within 1.2 eV of the vacuum is left out.", "r²SCAN+rVV10": {"free_adsorbate": {"highest_filled": -7.6, "lowest_empty": -3.84}}}, "runs_below": "They are those on the slab with its adsorbate, and any that ran out of memory. The references' had like inputs, and are left out with their warnings. The first steps were stopped after six on purpose, which the DFT code can call a failure.", "run_times": ["relaxations with a learned potential, and not DFT (79 atoms): 31 s on one shared H100.", "search for poses with the learned potential PET-MAD-S 1.6.0 and D3 (79 atoms): 1,362 s on 16 vCPUs (AMD EPYC).", "r²SCAN+rVV10 first steps from several poses in the DFT code, 3 runs (79 atoms): 700 to 3,027 s each on 8 vCPUs (Intel Xeon).", "r²SCAN+rVV10 relaxation, 3 runs (79 atoms): 192 to 1,383 s each on 8 vCPUs (AMD EPYC, Intel Xeon).", "r²SCAN+rVV10 single point, 2 runs (79 atoms): 633 to 1,494 s each on 8 vCPUs (Intel Xeon).", "rev-vdW-DF2 relaxation (79 atoms): 200 s on 8 vCPUs (Intel Xeon).", "rev-vdW-DF2 single point (79 atoms): 133 s on 8 vCPUs (AMD EPYC).", "vdW-DF2 relaxation (79 atoms): 616 s on 8 vCPUs (Intel Xeon).", "vdW-DF2 single point (79 atoms): 105 s on 16 vCPUs (AMD EPYC)."]}